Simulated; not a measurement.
{"formula": "CrS", "space_group": "Cmcm", "property": "relaxed structure and ground state", "method": {"name": "PBEsol", "program": "VASP 6.6.1", "in_general": "The crystal is relaxed with density functional theory in VASP, a plane-wave PAW code, using PBEsol, a GGA functional, with spin. DFT starts from a learned potential's guess (PET-MAD or PET-OMat) where that lies near the starting structure, and from the starting structure too where the guess goes far. A few collinear magnetic orders are tried wherever a moment survives, and the relaxation keeps the starting symmetry unless such an order lowers it. All this is at 0 K, for perfectly ordered crystals, without zero-point energy, spin–orbit coupling, a Hubbard U or long-range dispersion forces. VASP gives the energies, forces and stresses, and our own optimiser moves the atoms and the cell, with the stress corrected for the finite cutoff.", "caveats": ["The ground state's runs didn't search the filling of the open d or f shell, so a state of lower energy, perhaps with a gap, may have been missed."]}, "structure": {"cell": {"a": 3.295, "b": 5.421, "c": 5.798}, "sites": [["Cr", "4a", 0, 0, 0], ["S", "4c", 0, 0.3407, 0.25]], "relaxed_in": "PBEsol", "starting_structure": "a measured one from the Crystallography Open Database", "before_relaxation": {"space_group": "C2/c", "cell": {"a": 3.826, "b": 5.913, "c": 6.089, "beta": 101.6}, "sites": [["Cr", "4a", 0, 0, 0], ["S", "4e", 0, 0.32, 0.25]]}}, "values": {"volume_Å3_per_atom": 12.94, "density_g_per_cm3": 5.39, "formation_energy_eV_per_atom": -0.554, "band_gap_eV": 0.0, "magnetic_order": "antiferromagnetic", "net_spin_moment_μB_per_formula_unit": 0.0, "largest_atomic_spin_moment_μB": 1.85}, "measured": ["The calculation began from the structure of COD 9007443 (Jellinek, Acta Crystallographica, 1957, doi:10.1107/S0365110X57002200)."], "notes_on_the_results": {"notes": ["Relaxed CrS: space group Cmcm, 4 atoms in the primitive cell, 12.94 Å³ per atom, 5.39 g/cm³", "The crystal began in space group C2/c with 4 atoms in the primitive cell, and ended within 0.03 Å of this higher symmetry.", "Neighbours: Cr has 6 S (2 at 2.35 and 4 at 2.36 Å) and 2 Cr at 2.90 Å [CrS₆ octahedron, angles 85 to 95°]. S has 6 Cr (2 at 2.35 and 4 at 2.36 Å).", "DFT ends in this structure both from the starting structure and from a learned potential's guess.", "Formation energy: −0.554 eV per atom, from bcc Cr (space group Im-3m) and orthorhombic S₈ (space group Fddd).", "Magnetism: antiferromagnetic, with no net moment. Spins are opposed in all of the Cr–Cr pairs at 2.90 Å and in all at 3.17 Å. The spins form alternating (011) layers, 2.0 Å apart. The moments within atomic spheres, whose radii are about 0.4 of each atom's shortest bond and so grow with it, are Cr ±1.85 μB.", "This is the lowest state found from 28 collinear starts. On one structure close to the final one, rougher runs with fewer k-points give the states these energies in meV per Cr, by the share of Cr–Cr pairs that are opposed: this order (all at 2.90 Å, all at 3.17 Å, none at 4.30 Å and all at 4.39 Å), −156; all at 2.90 Å, half at 3.17 Å, half at 4.30 Å and all at 4.39 Å, −140; all at 2.90 Å, none at 3.17 Å, all at 4.30 Å and all at 4.39 Å, −123; all at 2.90 Å, half at 3.17 Å, half at 4.30 Å and none at 4.39 Å, −114; parallel, 0. With each relaxed and with the full k-points, this state lies 98 meV per Cr below parallel spins. The list leaves out further states, from −111 up.", "Band gap (PBEsol): none, so it is a metal. The density of states at the Fermi level, averaged over about 0.1 eV, is 0.39 per eV per atom."]}, "run_times": {"this_calculation": ["VASP, PBEsol single point, 34 runs (light settings): from 12 s (4 atoms, 432 k-points) to 75 s (8 atoms, 240 k-points, spin-polarised) on 16 vCPUs, summing to 22 min.", "VASP, PBEsol single point, 5 runs (16 atoms, spin-polarised, light settings): from 89 s (120 k-points) to 3.2 min (192 k-points) on 32 vCPUs, summing to 12 min.", "The learned potential PET-OMat, finite-difference Hessian to precondition DFT's relaxation, 18 runs: from 5 s (4 atoms) to 10 s (16 atoms) on 4 vCPUs (AMD EPYC), summing to 2.0 min.", "VASP, PBEsol relaxation, 15 runs: from 50 s (4 atoms, 128 k-points, spin-polarised, 3 steps) to 14 min (8 atoms, 144 k-points, spin-polarised, 14 steps) on 16 vCPUs, summing to 58 min.", "VASP, PBEsol relaxation, 3 runs (16 atoms, spin-polarised): from 13 min (96 k-points, 5 steps) to 23 min (540 k-points, 3 steps) on 32 vCPUs (AMD EPYC), summing to 52 min.", "VASP, PBEsol single point with band energies (8 atoms, 1,080 k-points, bands at 204 k-points, spin-polarised): 6.3 min on 16 vCPUs (AMD EPYC).", "Together these used 57 vCPU-hours."]}}